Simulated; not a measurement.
{"formula": "Pd8Ge2As", "space_group": "C2/m", "property": "plasma frequency and Fermi velocity", "method": {"name": "r²SCAN", "program": "The DFT code and BoltzTraP2 26.3.1", "known_error": "In our tests on 28 metals, its plasma frequencies missed the measured ones by 13% in the median and were mostly too high, most of all in the magnets Fe and FeSn, at 1.7 and 2.6 times the measured."}, "notes": ["BoltzTraP2 interpolated the bands from 2684 irreducible k-points. The sums over the Fermi surface are at 300 K, without spin–orbit coupling. The plasma frequency is Drude's, unscreened. All electrons are taken to have one mean free path λ, which isn't calculated. Correlations that make electrons heavier are left out."], "values": {"plasma_frequency_eV": 4.57, "rms_fermi_velocity_1e5_m_per_s": 6.24, "resistivity_times_mean_free_path_1e-16_ohm_m2": 15.3, "lowest_plasma_frequency_eV": 3.44, "highest_plasma_frequency_eV": 5.4, "resistivity_times_mean_free_path_along_best_axis_1e-16_ohm_m2": 12.0, "resistivity_times_mean_free_path_along_worst_axis_1e-16_ohm_m2": 23.5}, "structure": {"cell": {"a": 14.812, "b": 4.108, "c": 5.785, "beta": 108.05}, "sites": [["Pd", "4i", 0.0928, 0, 0.4501], ["Pd", "4i", 0.1658, 0, 0.9659], ["Pd", "4i", 0.2957, 0, 0.6929], ["Pd", "4i", 0.4727, 0, 0.2215], ["Ge", "4i", 0.3196, 0, 0.3014], ["As", "2a", 0, 0, 0]], "relaxed_in": "r²SCAN", "starting_structure": "a calculated one from the Alexandria database"}, "ground_state": {"method": "r²SCAN", "program": "dft", "energy_above_hull_meV_per_atom": 5, "magnetic_order": "none"}, "notes_on_the_results": {"notes": ["The plasma frequency is 5.40 eV along b, 4.64 normal to the ab plane and 3.44 along a, with a root mean square of 4.57. On their own k-mesh, these sums have 0.31 states per eV and atom at the Fermi level.", "The resistivity times λ is 12.0 × 10⁻¹⁶ Ω m² along b, 14.4 at 3° from the normal to the ab plane and 23.5 at 3° from a, with a harmonic mean of 15.3."]}, "run_times": {"this_property": ["r²SCAN single point with band energies, 9 runs (11 atoms, 288 k-points): from 15 s (bands at 128 k-points) to 34 s (bands at 895 k-points) on 16 vCPUs (AMD EPYC), summing to 3.9 min.", "BoltzTraP2, band interpolation and Boltzmann transport, 4 runs (11 atoms, 5 bands): from 6 s (352 irreducible k-points) to 49 s (2,684 irreducible k-points) on 4 vCPUs (AMD EPYC), summing to 71 s.", "Together these used 68 vCPU-minutes."]}}